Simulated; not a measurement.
{"formula": "LaYPtAu", "space_group": "Amm2", "property": "plasma frequency and Fermi velocity", "method": {"name": "r²SCAN", "program": "The DFT code and BoltzTraP2 26.3.1", "known_error": "In our tests on 28 metals, its plasma frequencies missed the measured ones by 13% in the median and were mostly too high, most of all in the magnets Fe and FeSn, at 1.7 and 2.6 times the measured."}, "notes": ["BoltzTraP2 interpolated the bands from 352 irreducible k-points. The sums over the Fermi surface are at 300 K, without spin–orbit coupling. The plasma frequency is Drude's, unscreened. All electrons are taken to have one mean free path λ, which isn't calculated. Correlations that make electrons heavier are left out."], "values": {"plasma_frequency_eV": 4.31, "rms_fermi_velocity_1e5_m_per_s": 5.17, "resistivity_times_mean_free_path_1e-16_ohm_m2": 14.8, "lowest_plasma_frequency_eV": 3.36, "highest_plasma_frequency_eV": 4.73, "resistivity_times_mean_free_path_along_best_axis_1e-16_ohm_m2": 12.6, "resistivity_times_mean_free_path_along_worst_axis_1e-16_ohm_m2": 21.9}, "structure": {"cell": {"a": 4.718, "b": 3.905, "c": 10.733}, "sites": [["La", "2a", 0, 0, 0], ["Y", "2b", 0.5, 0, 0.2748], ["Pt", "2a", 0, 0, 0.7286], ["Au", "2b", 0.5, 0, 0.5561]], "relaxed_in": "r²SCAN", "starting_structure": "a calculated one from the Alexandria database"}, "ground_state": {"method": "r²SCAN", "program": "dft", "energy_above_hull_meV_per_atom": 37, "magnetic_order": "none"}, "notes_on_the_results": {"notes": ["The plasma frequency is 4.73 eV along a, 4.69 along b and 3.36 along c, with a root mean square of 4.31. On their own k-mesh, these sums have 0.66 states per eV and atom at the Fermi level.", "The resistivity times λ is 12.6 × 10⁻¹⁶ Ω m² along a, 12.8 along b and 21.9 along c, with a harmonic mean of 14.8."]}, "run_times": {"this_property": ["r²SCAN single point with band energies, 3 runs (4 atoms, 480 k-points): from 22 s (bands at 136 k-points) to 37 s (bands at 320 k-points) on 4 vCPUs, summing to 89 s.", "BoltzTraP2, band interpolation and Boltzmann transport, 2 runs (4 atoms, 4 bands): 4 s (136 irreducible k-points) and 4 s (352 irreducible k-points) on 4 vCPUs (AMD EPYC).", "Together these used 6.5 vCPU-minutes."]}}